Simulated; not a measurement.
{"material": "amorphous SiO₂/largely crystalline HfO₂ with an oxide layer of 75% Tb and 25% Pr", "family": "dipole layers between amorphous silica and largely crystalline hafnia", "design": {"dopant": "Pr", "codopant": "Tb", "share": 75}, "added_cations_1e14_per_cm2": {"Pr": 1.81, "Tb": 5.44}, "method": "Learned potentials made this structure. NEP89 quenched the two films, and PET-MAD relaxed them, and then, with every mass set to 25 u, melted the middle of the stack at 5000 K, held it at 3200 K for 4.5 ps, cooled it to 1400 K in 9 ps and then to 100 K, and relaxed it. r²SCAN in our DFT code at 500 eV (PAW, Γ point, dipole correction) then relaxed it for up to 12 steps, towards 0.12 eV/Å. Atoms tagged 0 stayed where the potentials put them, and those tagged 2 moved as one body. The undoped stacks' and crystalline oxides' values were calculated beforehand in our DFT code, with the same PAW files. A threshold shift is the vacuum step of a blank, which is the same stack with a layer of HfO₂, less this stack's. The learned potential is poor for open 4f shells, so it melted La in place of Pr, and only the DFT relaxation tells the two apart. There Pr is trivalent, with its 4f electrons held in the core, so their levels are left out of the gap. The learned potential is poor for open 4f shells, so it melted Y in place of Tb, and only the DFT relaxation tells the two apart. There Tb is trivalent, with its 4f electrons held in the core, so their levels are left out of the gap.", "check_against_measurements": "This method missed its check: for six elements, differences between mean shifts were 0.32 V off, where 0.25 was allowed and predicting no change gives 0.44. That supports a large change's direction, and not its size. The other quantities are unchecked. No measured shift was compared for Pr. No measured shift was compared for Tb.", "limits": "There is no silicon channel, gate metal or fixed charge, and the layer was put at the interface by hand. The potentials have no explicit long-range electrostatics. PET-MAD's energies favour large dipoles more than r²SCAN's do, so it probably exaggerates differences between layers. The slab's free faces can set its gap. The melt's height is fixed by an assumed volume for each oxide, which the added thickness mostly repeats.", "note": "This is one small glass. Its step scatters from glass to glass by 0.6 to 1.2 V, depending on the layer, so only the mean of many is a prediction. A state's shares are as our DFT code divides it among the atoms, and another division would give other shares.", "caution": "Some of these results are doubtful; see the notes after them.", "zero_of_the_shifts": "The blank only adds HfO₂ to HfO₂, which should shift nothing, yet its vacuum step lies 0.26 ± 0.05 V from that of the stack with no layer, for an unknown cause. So the zero of these shifts is unsure by about that much, and those from the blank were mostly more negative than the measured ones.", "threshold_shift_of_all_cells_V": {"mean": -0.464, "standard_error": 0.074, "cells": 128, "mean_from_the_stack_with_no_layer": -0.199}, "r2SCAN": {"vacuum_step_hafnia_less_silica_eV": -0.838, "slab_gap_eV": 4.068, "highest_filled_state_shares": {"O": 0.95, "Si": 0.02, "Hf": 0.0, "Tb": 0.03, "Pr": 0.01}, "lowest_empty_state_shares": {"O": 0.54, "Si": 0.03, "Hf": 0.25, "Tb": 0.14, "Pr": 0.04}, "threshold_shift_V": -0.514, "largest_force_left_eV_per_angstrom": 0.455, "dopants": {"Pr": {"effective_coordination_number": 5.48, "oxygen_bond_angstrom": 2.407, "share_of_its_oxygens_on_Si": 0.58, "share_of_its_oxygens_on_Hf": 0.58}, "Tb": {"effective_coordination_number": 5.11, "oxygen_bond_angstrom": 2.242, "share_of_its_oxygens_on_Si": 0.38, "share_of_its_oxygens_on_Hf": 0.66}}, "Si_O_Si_bridges": 41, "oxygens_on_one_Si": 14, "O_O_bonds": 0}, "structure_from_the_learned_potentials": {"cell_angstrom": [10.5, 10.5, 29.0], "elements": "O O O O Si O O Si O Si O Si O O O O O Si Si O O Si Si Si O Si O O O Si O O O Si Si O O O Si O Si O O Si O Si O O Si O O O O O Si O O O O O O Si O Si Si O O O Si O O Si O O Hf O O O O O Hf O Hf Hf O O O Hf Hf O Hf Hf O O Hf Hf O O O O O O O O O Hf O O Hf Hf O O O O O O O Hf O O O Hf Hf Hf O Hf Hf O O O Hf O O O Hf O O O Hf O Hf O Hf O O O O O Tb O Tb Tb O Pr Tb Pr O O O Tb Tb O O O", "tags": "11101010110011101010101001111111010100000111000000000001100111001111000111221212221211212222211111112212122121221211212111211122221221122111212211111111111111111111", "positions_angstrom": [[2.809, 5.39, 11.595], [6.927, 10.427, 12.029], [9.933, 10.394, 11.646], [5.884, 2.443, 5.42], [0.625, 0.086, 10.643], [0.564, 1.267, 5.335], [6.662, 2.543, 11.551], [8.22, 1.629, 8.22], [7.84, 7.431, 10.045], [3.078, 5.98, 10.141], [4.979, 0.571, 7.186], [3.121, 4.092, 7.603], [4.652, 4.036, 17.494], [0.668, 9.297, 9.645], [1.967, 1.483, 15.158], [8.508, 2.124, 5.181], [1.121, 3.934, 14.209], [9.2, 8.319, 5.797], [1.738, 8.381, 8.899], [8.0, 7.351, 5.191], [5.612, 0.831, 9.793], [5.835, 0.018, 8.439], [3.953, 4.68, 16.135], [1.862, 1.843, 8.697], [3.276, 1.653, 5.551], [4.458, 7.99, 8.872], [8.45, 2.162, 9.724], [3.282, 4.858, 9.002], [9.123, 5.897, 8.816], [2.266, 2.774, 14.232], [9.243, 2.988, 12.176], [1.836, 6.934, 9.644], [7.012, 6.582, 7.468], [8.751, 5.989, 10.388], [3.934, 6.487, 6.09], [3.233, 9.036, 9.084], [9.583, 1.3, 7.417], [5.411, 6.386, 5.396], [4.66, 1.943, 6.37], [0.157, 7.94, 5.148], [6.974, 6.236, 5.867], [9.306, 8.829, 18.141], [3.024, 2.035, 9.893], [8.139, 3.088, 11.005], [1.915, 0.639, 7.606], [9.534, 1.0, 5.814], [1.792, 3.168, 7.735], [2.84, 7.321, 5.231], [8.152, 7.243, 8.429], [7.395, 0.229, 8.032], [2.162, 9.77, 5.345], [4.149, 7.168, 7.532], [7.429, 4.682, 5.549], [3.195, 5.057, 6.315], [1.643, 8.293, 5.728], [4.534, 1.2, 12.032], [4.451, 6.922, 10.097], [9.048, 9.944, 5.546], [7.467, 2.858, 7.462], [7.8, 4.672, 10.772], [0.852, 9.368, 15.54], [6.008, 1.002, 11.357], [4.41, 3.12, 7.459], [1.981, 0.748, 5.96], [3.033, 1.487, 11.455], [0.617, 1.431, 9.68], [5.759, 8.917, 8.679], [2.055, 0.207, 11.477], [7.337, 3.072, 5.854], [9.196, 7.953, 7.4], [1.437, 8.235, 7.325], [8.346, 6.394, 14.562], [3.837, 0.456, 19.334], [0.352, 8.536, 20.23], [2.114, 0.501, 23.424], [0.362, 6.899, 23.848], [7.227, 3.643, 19.869], [2.118, 9.747, 21.84], [9.052, 3.682, 17.974], [5.615, 9.755, 21.836], [9.113, 0.502, 23.422], [5.615, 7.228, 22.037], [0.28, 0.624, 16.183], [5.614, 0.504, 23.42], [0.289, 0.555, 19.908], [5.638, 8.941, 18.088], [5.614, 1.978, 22.03], [7.746, 2.135, 18.311], [7.366, 8.341, 22.32], [7.365, 4.459, 23.793], [5.614, 5.754, 23.425], [0.366, 3.087, 22.322], [3.866, 4.458, 23.796], [0.323, 3.337, 20.288], [9.149, 10.012, 19.77], [9.23, 2.943, 14.188], [3.477, 5.722, 19.438], [1.631, 0.384, 17.714], [1.965, 3.248, 17.893], [9.894, 6.125, 11.461], [0.365, 4.457, 23.793], [9.115, 7.223, 22.027], [10.207, 2.601, 15.88], [7.368, 6.901, 23.847], [8.865, 0.802, 17.318], [7.365, 3.091, 22.319], [2.115, 7.22, 22.034], [6.175, 1.68, 17.262], [3.863, 8.339, 22.324], [9.278, 4.568, 19.714], [7.365, 9.709, 23.795], [0.363, 9.707, 23.79], [8.871, 6.418, 19.208], [2.115, 1.97, 22.032], [7.596, 6.888, 15.979], [4.019, 8.546, 20.163], [3.862, 6.9, 23.852], [5.266, 4.575, 19.485], [9.116, 1.973, 22.032], [2.059, 8.217, 18.31], [3.891, 3.219, 20.144], [2.093, 4.157, 19.648], [3.864, 3.09, 22.322], [4.044, 7.485, 18.434], [6.975, 6.115, 13.63], [1.949, 10.006, 19.562], [2.114, 5.75, 23.425], [5.614, 4.506, 21.838], [3.864, 1.65, 23.848], [3.866, 9.708, 23.797], [1.894, 7.71, 15.776], [7.364, 1.652, 23.845], [9.112, 9.751, 21.837], [5.782, 6.305, 18.646], [5.63, 10.0, 19.771], [9.116, 4.5, 21.836], [0.364, 1.648, 23.851], [6.774, 9.4, 14.693], [0.161, 7.356, 18.542], [0.638, 5.417, 18.932], [9.114, 5.753, 23.419], [9.191, 4.98, 14.721], [0.366, 8.336, 22.319], [2.117, 4.499, 21.841], [7.343, 8.696, 20.184], [3.643, 3.373, 15.048], [2.047, 7.142, 13.979], [9.196, 0.744, 14.477], [0.488, 4.486, 16.639], [2.605, 5.502, 16.419], [7.452, 7.603, 18.098], [8.641, 9.503, 13.037], [7.248, 2.793, 14.484], [5.789, 4.194, 13.347], [7.266, 0.736, 15.532], [3.551, 1.685, 17.325], [7.414, 0.741, 19.734], [0.287, 6.756, 16.621], [9.222, 7.543, 13.884], [5.685, 7.589, 15.03], [1.012, 5.762, 12.786], [5.028, 5.439, 15.215], [3.901, 7.905, 16.372], [2.572, 2.532, 12.651]]}, "structure_after_r2SCAN": {"cell_angstrom": [10.5, 10.5, 29.0], "elements": "O O O O Si O O Si O Si O Si O O O O O Si Si O O Si Si Si O Si O O O Si O O O Si Si O O O Si O Si O O Si O Si O O Si O O O O O Si O O O O O O Si O Si Si O O O Si O O Si O O Hf O O O O O Hf O Hf Hf O O O Hf Hf O Hf Hf O O Hf Hf O O O O O O O O O Hf O O Hf Hf O O O O O O O Hf O O O Hf Hf Hf O Hf Hf O O O Hf O O O Hf O O O Hf O Hf O Hf O O O O O Tb O Tb Tb O Pr Tb Pr O O O Tb Tb O O O", "tags": "11101010110011101010101001111111010100000111000000000001100111001111000111221212221211212222211111112212122121221211212111211122221221122111212211111111111111111111", "positions_angstrom": [[2.967, 5.436, 11.559], [6.54, 10.638, 12.358], [9.671, 10.508, 11.436], [5.884, 2.443, 5.42], [0.468, 0.125, 10.573], [0.564, 1.267, 5.335], [6.255, 2.65, 11.32], [8.22, 1.629, 8.22], [7.668, 7.482, 9.974], [3.152, 6.037, 10.087], [4.979, 0.571, 7.186], [3.121, 4.092, 7.603], [3.679, 4.67, 17.061], [0.625, 9.301, 9.63], [1.089, 1.816, 14.783], [8.508, 2.124, 5.181], [0.498, 4.344, 13.744], [9.2, 8.319, 5.797], [1.719, 8.404, 8.903], [8.0, 7.351, 5.191], [5.493, 0.648, 9.872], [5.835, 0.018, 8.439], [2.962, 5.183, 15.682], [1.862, 1.843, 8.697], [3.276, 1.653, 5.551], [4.47, 8.036, 8.828], [8.304, 2.168, 9.726], [3.293, 4.884, 8.988], [9.121, 5.962, 8.901], [1.5, 3.1, 13.928], [8.741, 3.092, 12.12], [1.825, 6.962, 9.738], [7.012, 6.582, 7.468], [8.464, 6.026, 10.393], [3.934, 6.487, 6.09], [3.218, 9.042, 9.08], [9.583, 1.3, 7.417], [5.411, 6.386, 5.396], [4.66, 1.943, 6.37], [0.157, 7.94, 5.148], [6.974, 6.236, 5.867], [8.224, 9.527, 17.406], [2.973, 2.052, 9.893], [7.752, 3.174, 10.866], [1.915, 0.639, 7.606], [9.534, 1.0, 5.814], [1.792, 3.168, 7.735], [2.84, 7.321, 5.231], [8.152, 7.243, 8.429], [7.395, 0.229, 8.032], [2.162, 9.77, 5.345], [4.149, 7.168, 7.532], [7.429, 4.682, 5.549], [3.195, 5.057, 6.315], [1.643, 8.293, 5.728], [4.228, 1.328, 12.085], [4.484, 6.988, 10.065], [9.048, 9.944, 5.546], [7.467, 2.858, 7.462], [7.466, 4.727, 10.507], [-0.254, 9.877, 14.849], [5.716, 1.09, 11.417], [4.41, 3.12, 7.459], [1.981, 0.748, 5.96], [2.754, 1.581, 11.459], [0.565, 1.469, 9.62], [5.768, 8.914, 8.568], [1.84, 0.262, 11.502], [7.337, 3.072, 5.854], [9.196, 7.953, 7.4], [1.437, 8.235, 7.325], [7.254, 6.578, 14.143], [2.712, 1.158, 18.994], [-0.78, 9.113, 19.599], [0.934, 1.182, 22.834], [-0.818, 7.581, 23.259], [6.088, 4.338, 19.337], [0.937, 10.429, 21.25], [7.891, 4.324, 17.402], [4.435, 10.436, 21.247], [7.933, 1.184, 22.832], [4.434, 7.909, 21.448], [-0.693, 1.109, 15.832], [4.434, 1.186, 22.831], [-0.804, 1.126, 19.365], [4.397, 9.674, 17.62], [4.434, 2.659, 21.441], [6.544, 2.847, 17.83], [6.185, 9.023, 21.73], [6.185, 5.141, 23.204], [4.434, 6.436, 22.835], [-0.814, 3.769, 21.732], [2.685, 5.14, 23.207], [-0.851, 4.05, 19.7], [8.003, 10.709, 19.106], [8.204, 3.271, 13.981], [2.354, 6.413, 18.915], [0.68, 0.875, 17.242], [0.912, 3.89, 17.402], [9.486, 6.129, 11.568], [-0.816, 5.139, 23.204], [7.935, 7.904, 21.438], [9.432, 3.055, 15.5], [6.187, 7.583, 23.257], [7.783, 1.465, 17.081], [6.185, 3.773, 21.73], [0.934, 7.902, 21.444], [5.011, 2.123, 16.838], [2.683, 9.021, 21.734], [8.115, 5.296, 19.088], [6.185, 10.391, 23.205], [-0.817, 10.388, 23.201], [7.72, 7.112, 18.441], [0.934, 2.652, 21.443], [6.381, 7.019, 15.456], [2.738, 9.223, 19.624], [2.682, 7.582, 23.262], [4.137, 5.332, 19.007], [7.935, 2.655, 21.443], [0.969, 8.794, 17.61], [2.747, 3.92, 19.581], [0.947, 4.864, 19.112], [2.684, 3.772, 21.732], [2.971, 8.161, 17.911], [6.048, 6.196, 13.061], [0.88, 10.55, 19.075], [0.934, 6.432, 22.836], [4.434, 5.187, 21.249], [2.684, 2.332, 23.258], [2.686, 10.39, 23.208], [0.969, 8.293, 15.275], [6.183, 2.333, 23.256], [7.932, 10.432, 21.247], [4.69, 7.026, 18.125], [4.546, 10.756, 19.238], [7.935, 5.181, 21.246], [-0.816, 2.33, 23.262], [5.717, 9.49, 15.155], [-0.994, 8.017, 17.868], [-0.495, 6.083, 18.307], [7.934, 6.435, 22.83], [8.186, 5.252, 14.464], [-0.815, 9.018, 21.73], [0.936, 5.181, 21.251], [6.224, 9.414, 19.554], [2.793, 3.704, 14.824], [1.379, 7.759, 13.469], [8.223, 1.137, 14.384], [-0.514, 5.101, 16.115], [1.602, 6.025, 15.838], [6.255, 8.357, 17.234], [8.55, 9.811, 13.081], [6.244, 3.048, 14.209], [4.762, 4.352, 12.982], [6.19, 1.002, 15.244], [2.523, 2.33, 17.01], [6.276, 1.492, 19.296], [-0.692, 7.368, 15.962], [8.079, 7.781, 13.519], [4.574, 7.93, 14.284], [0.913, 6.038, 12.366], [3.936, 5.857, 14.612], [2.967, 8.371, 15.816], [2.172, 2.756, 12.445]]}, "notes_on_the_results": {"known_limit": "Where our DFT code holds a lanthanide's 4f shell in the core, it uses pslibrary's PAW files with an added f projector. That projector was set by agreement with VASP, so a repeat in VASP isn't wholly independent. "}, "run_times": ["melt and quench of 2 cells with the learned potential PET-MAD, 64 runs (164 atoms): 2,642 to 5,636 s each on 4 vCPUs (AMD EPYC, Intel Xeon).", "r²SCAN relaxation in our DFT code, 128 runs (164 atoms): 145 to 1,518 s each on 16 vCPUs (AMD EPYC, Intel Xeon).", "HSE06 single point in our DFT code, 4 runs (164 atoms): 459 to 726 s each on 16 vCPUs (AMD EPYC)."]}